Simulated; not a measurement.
{"material": "NiAs on GaN(0001)", "family": "contacts to nitride semiconductors", "design": {"semiconductor": "GaN", "face": "(0001)", "contact": "NiAs"}, "name": "NiAs on GaN(0001)", "semiconductor": "GaN", "semiconductor_face": "(0001)", "contact": "NiAs", "contact_structure": "NiAs type", "contact_space_group": "P6_3/mmc", "spin": "none, so any magnetic order is left out", "terminating_element": null, "segregated_element": null, "method": "Periodic cells of alternating semiconductor and contact, each with two interfaces and its own orientation of the contact, which takes the strain. The learned potential PET-MAD chose each cell's endings and arrangement. Our DFT code then relaxed all but the semiconductor's middle in r²SCAN (PAW, 480 eV). A barrier joins r²SCAN's Fermi level to the bulk's HSE06 band edges through the electrostatic potential in that middle, with spin–orbit coupling in the valence edge. It is the named face's, and the interface energy is the mean of that face's and the opposite one's. The interface energy is against the bulk semiconductor and the strained contact, whose strain energy is the learned potential's, at the chemical potentials given, which are in the middle of any range that is left free, and against the pure element for any added atoms. That with no reservoir has each cell at the potentials that favour it least, of those that the two crystals allow. A relaxation has settled once its forces are under 0.12 eV/Å and the next step promises under 0.03 eV, or once they are under 0.35 eV/Å and two steps have gained under 0.03 eV.", "check_against_measurements": {"summary": "This method failed its comparison with measurements on such contacts. Against published electron barriers of 13 contacts on GaN and AlN, it was 1.16 eV off (root mean square), though studies of n-type and p-type layers differ by more than that among themselves. Within one study, the difference between two contacts was 1.00 eV off, which is worse than the 0.42 eV of predicting none. AlGaN₂, BN, most compounds and interface energies are unchecked. That comparison came before the search was made to favour stoichiometric faces, and a rerun of most of its cases was still worse than predicting none. The calculated gaps of GaN and AlN are 3.15 and 5.61 eV, against a measured 3.43 (Liu et al., MRS Proceedings) and 6.02 (Physical Review B 82, 075208, 2010). So these values are this method's, and aren't known to be a real contact's.", "properties": {}}, "notes": ["with one cell, the barrier is that of the arrangement found, and another search could give a different one", "on this polar face the barrier is rough, as the potential's slope in the semiconductor's middle is followed in a straight line to the face", "arsenic's chemical potential is against its layers as r²SCAN relaxed them, which lie much further apart than in grey arsenic", "every interface is clean and at 0 K; the search lets the outer 3 to 4 Å of each crystal mix, which for a reactive metal can take up most or all of the contact, as that may be only 11 Å thick", "the search is short and can miss the lowest arrangement, and the barriers have no image lowering or band bending", "the k-mesh is shifted to leave out the zone's centre, so states at a band's very edge aren't sampled; a negative barrier means that the Fermi level lies in the band, and its size is rough", "VASP supplied the band edges' small steps from the k-mesh to the true extrema, and the spin–orbit shift", "in choosing the cells, any more or less N than a stoichiometric face has was priced at whichever end of the semiconductor's range of chemical potentials favours it least", "the search could add or remove outer atoms, so the element that meets the contact needn't be the one that usually ends this face"], "electron_barrier_eV": 0.93, "hole_barrier_eV": 2.22, "hse06_band_gap_eV": 3.15, "interface_energy_J_per_m2": 1.54, "interface_energy_with_no_reservoir_J_per_m2": 1.68, "values_are": "means over the cells", "cells_without_a_result": 0, "barrier_standard_error_eV": 0.27, "barrier_standard_error_is": "from the 0.27 eV by which such a contact's cells usually scatter", "chemical_potentials_against_the_elements_eV": {"Ga": -0.65, "N": -0.65, "Ni": -0.29, "As": -0.29}, "cells": [{"contact_face": "(0001)", "contact_strains_percent": [2.2, 2.2], "area_angstrom2": 35.2, "formula": "As15Ga36N36Ni17", "electron_barrier_eV": 0.93, "hole_barrier_eV": 2.22, "interface_energy_J_per_m2": 1.54, "rough_electron_barrier_at_the_opposite_face_eV": 1.85, "k_mesh": [6, 6, 1], "largest_force_eV_per_angstrom": 0.118, "relaxation_settled": true, "thickest_mixed_layer_angstrom": 0.0, "contact_atoms": 32, "contact_atoms_over_3.6_angstrom_from_the_semiconductors": 20, "structure_from_the_learned_potential": {"lattice_angstrom": [[6.377, 0.0, 0.0], [-3.188, 5.523, 0.0], [-1.594, -2.427, 36.78]], "species": ["Ni", "Ni", "Ni", "Ni", "As", "As", "Ni", "As", "Ni", "Ni", "N", "N", "N", "N", "Ga", "Ga", "Ga", "Ga", "N", "N", "N", "N", "Ga", "Ga", "Ga", "Ga", "N", "N", "N", "N", "Ga", "Ga", "Ga", "Ga", "N", "N", "N", "N", "Ga", "Ga", "Ga", "Ga", "N", "N", "N", "N", "Ga", "Ga", "Ga", "Ga", "N", "N", "N", "N", "Ga", "Ga", "Ga", "Ga", "N", "N", "N", "N", "Ga", "Ga", "Ga", "Ga", "N", "N", "N", "N", "Ga", "Ga", "Ga", "Ga", "N", "N", "N", "N", "Ga", "Ga", "Ga", "Ga", "As", "As", "As", "Ni", "Ni", "Ni", "Ni", "As", "As", "As", "Ni", "Ni", "Ni", "As", "As", "As", "Ni", "Ni", "Ni", "As", "As", "As"], "cartesian_positions_angstrom": [[4.844, 1.994, -15.026], [1.821, 4.082, -14.979], [1.182, 0.219, -14.99], [-0.447, 4.024, -13.908], [3.661, 3.805, -13.689], [0.398, 1.879, -13.606], [4.664, 2.176, -12.559], [3.666, 0.055, -12.53], [1.664, 3.37, -12.549], [6.011, 0.038, -12.528], [4.776, 2.704, -10.695], [1.6, 2.81, -10.686], [0.011, 5.514, -10.665], [0.004, 0.009, -10.65], [-1.609, 4.551, -10.135], [0.024, 1.86, -10.081], [3.164, 1.873, -10.052], [1.633, 4.598, -9.971], [-1.588, 4.596, -8.14], [3.18, 1.838, -8.094], [0.011, 1.845, -8.101], [1.596, 4.609, -8.046], [-1.589, 2.76, -7.479], [0.021, 0.008, -7.466], [3.175, 0.0, -7.459], [1.592, 2.758, -7.445], [0.007, 0.001, -5.51], [4.784, 2.761, -5.517], [-0.004, 5.522, -5.508], [1.596, 2.761, -5.497], [1.597, 4.606, -4.873], [3.192, 1.841, -4.87], [-1.593, 4.6, -4.868], [-0.0, 1.841, -4.87], [1.594, 4.602, -2.917], [3.188, 1.841, -2.917], [-1.594, 4.602, -2.917], [0.0, 1.841, -2.917], [0.0, 0.0, -2.277], [4.783, 2.761, -2.277], [0.0, 5.522, -2.277], [1.594, 2.761, -2.277], [0.0, 0.0, -0.32], [4.783, 2.761, -0.32], [0.0, 5.522, -0.32], [1.594, 2.761, -0.32], [1.594, 4.602, 0.32], [3.188, 1.841, 0.32], [-1.594, 4.602, 0.32], [0.0, 1.841, 0.32], [1.594, 4.602, 2.277], [3.188, 1.841, 2.277], [-1.594, 4.602, 2.277], [0.0, 1.841, 2.277], [0.0, 0.0, 2.917], [4.783, 2.761, 2.917], [0.0, 5.522, 2.917], [1.594, 2.761, 2.917], [-0.001, 0.0, 4.877], [4.779, 2.761, 4.877], [-0.002, 5.518, 4.881], [1.593, 2.763, 4.876], [1.597, 4.603, 5.507], [3.185, 1.839, 5.501], [-1.599, 4.601, 5.507], [-0.001, 1.842, 5.497], [3.178, 1.834, 7.465], [-0.002, 1.848, 7.456], [1.604, 4.605, 7.477], [-1.605, 4.596, 7.478], [4.777, 2.746, 8.083], [1.586, 2.759, 8.092], [0.003, 0.024, 8.1], [3.186, -0.008, 8.07], [4.761, 2.726, 10.042], [1.581, 2.759, 10.057], [-0.006, 5.489, 10.039], [0.01, 0.058, 10.086], [-0.016, 1.893, 10.836], [-1.616, 4.586, 10.63], [1.604, 4.599, 10.65], [3.172, 1.8, 10.683], [-1.469, 3.931, 13.009], [2.301, 1.523, 13.04], [1.832, 4.964, 13.077], [4.623, 1.663, 13.413], [0.568, 2.959, 13.378], [3.048, 3.506, 14.397], [-0.2, 5.29, 14.429], [-2.216, 5.171, 15.792], [4.168, 1.531, 15.713], [0.937, 3.34, 15.683], [-0.086, 1.515, 16.818], [3.066, 3.294, 16.893], [-0.042, 5.151, 16.909], [2.061, 5.18, 18.09], [2.023, 1.478, 18.099], [-1.154, 3.325, 18.078], [-0.062, 1.379, 19.356], [3.163, 3.375, 19.335], [-0.164, 5.206, 19.336], [4.217, 1.537, 20.557], [0.942, 3.35, 20.355], [-2.193, 5.098, 20.762]]}, "structure_relaxed_in_r2scan": {"lattice_angstrom": [[6.377, 0.0, 0.0], [-3.188, 5.523, 0.0], [-1.613, -2.475, 36.786]], "species": ["Ni", "Ni", "Ni", "Ni", "As", "As", "Ni", "As", "Ni", "Ni", "N", "N", "N", "N", "Ga", "Ga", "Ga", "Ga", "N", "N", "N", "N", "Ga", "Ga", "Ga", "Ga", "N", "N", "N", "N", "Ga", "Ga", "Ga", "Ga", "N", "N", "N", "N", "Ga", "Ga", "Ga", "Ga", "N", "N", "N", "N", "Ga", "Ga", "Ga", "Ga", "N", "N", "N", "N", "Ga", "Ga", "Ga", "Ga", "N", "N", "N", "N", "Ga", "Ga", "Ga", "Ga", "N", "N", "N", "N", "Ga", "Ga", "Ga", "Ga", "N", "N", "N", "N", "Ga", "Ga", "Ga", "Ga", "As", "As", "As", "Ni", "Ni", "Ni", "Ni", "As", "As", "As", "Ni", "Ni", "Ni", "As", "As", "As", "Ni", "Ni", "Ni", "As", "As", "As"], "cartesian_positions_angstrom": [[4.823, 2.049, -15.018], [1.808, 4.129, -14.987], [1.216, 0.219, -14.979], [-0.444, 4.034, -13.889], [3.644, 3.776, -13.688], [0.402, 1.896, -13.646], [4.684, 2.173, -12.557], [3.648, 0.083, -12.532], [1.66, 3.361, -12.532], [6.023, 0.045, -12.54], [4.764, 2.7, -10.671], [1.593, 2.8, -10.66], [0.009, 5.513, -10.663], [0.002, 0.001, -10.664], [-1.612, 4.545, -10.137], [0.014, 1.854, -10.08], [3.158, 1.868, -10.045], [1.624, 4.594, -9.98], [-1.59, 4.592, -8.136], [3.178, 1.833, -8.081], [0.009, 1.839, -8.095], [1.597, 4.608, -8.047], [-1.591, 2.755, -7.483], [0.02, 0.003, -7.468], [3.174, -0.005, -7.462], [1.591, 2.756, -7.451], [0.004, 0.0, -5.505], [4.781, 2.761, -5.513], [-0.006, 5.521, -5.502], [1.592, 2.762, -5.494], [1.594, 4.605, -4.88], [3.188, 1.841, -4.878], [-1.596, 4.599, -4.874], [-0.003, 1.841, -4.877], [1.594, 4.602, -2.917], [3.188, 1.841, -2.917], [-1.594, 4.602, -2.917], [0.0, 1.841, -2.917], [0.0, 0.0, -2.277], [4.783, 2.761, -2.277], [0.0, 5.522, -2.277], [1.594, 2.761, -2.277], [0.0, 0.0, -0.32], [4.783, 2.761, -0.32], [0.0, 5.522, -0.32], [1.594, 2.761, -0.32], [1.594, 4.602, 0.32], [3.188, 1.841, 0.32], [-1.594, 4.602, 0.32], [0.0, 1.841, 0.32], [1.594, 4.602, 2.277], [3.188, 1.841, 2.277], [-1.594, 4.602, 2.277], [0.0, 1.841, 2.277], [0.0, 0.0, 2.917], [4.783, 2.761, 2.917], [0.0, 5.522, 2.917], [1.594, 2.761, 2.917], [-0.002, 0.005, 4.872], [4.777, 2.765, 4.873], [-0.003, 5.523, 4.876], [1.592, 2.768, 4.872], [1.596, 4.608, 5.511], [3.183, 1.844, 5.505], [-1.601, 4.605, 5.512], [-0.003, 1.847, 5.501], [3.18, 1.839, 7.457], [-0.0, 1.855, 7.45], [1.607, 4.614, 7.468], [-1.604, 4.602, 7.472], [4.777, 2.75, 8.096], [1.589, 2.768, 8.102], [0.005, 0.033, 8.114], [3.188, -0.003, 8.083], [4.756, 2.738, 10.044], [1.588, 2.78, 10.05], [-0.008, 5.503, 10.036], [0.01, 0.072, 10.084], [-0.009, 1.916, 10.857], [-1.618, 4.598, 10.642], [1.604, 4.62, 10.672], [3.165, 1.812, 10.702], [-1.449, 3.958, 13.005], [2.338, 1.512, 13.058], [1.863, 4.973, 13.094], [4.655, 1.682, 13.407], [0.579, 2.952, 13.348], [3.099, 3.505, 14.385], [-0.128, 5.257, 14.407], [-2.216, 5.169, 15.797], [4.18, 1.521, 15.708], [0.948, 3.323, 15.695], [-0.087, 1.499, 16.826], [3.04, 3.252, 16.862], [-0.089, 5.152, 16.884], [2.033, 5.142, 18.082], [2.0, 1.443, 18.142], [-1.181, 3.288, 18.095], [-0.108, 1.367, 19.362], [3.144, 3.376, 19.338], [-0.142, 5.186, 19.34], [4.207, 1.541, 20.551], [0.947, 3.345, 20.37], [-2.196, 5.109, 20.735]]}}], "notes_on_the_results": {"notes": ["the search could add or remove atoms at the chemical potentials given, as if from a reservoir, and the interface energy includes what that gained; had the two crystals been their only source, with pure elements left over, the same cells would give 1.68 J/m², or less if those elements reacted in turn"]}, "run_times": ["structure search with the learned potential PET-MAD (104 atoms): 651 s on 16 vCPUs (AMD EPYC).", "r²SCAN relaxation in our DFT code (104 atoms): 49 s on 16 vCPUs (AMD EPYC).", "r²SCAN single point in our DFT code (104 atoms): 671 s on 16 vCPUs (Intel Xeon)."]}